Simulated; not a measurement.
{"formula": "Cs3As2Br6Cl3", "space_group": "P-3m1", "property": "Bader charges", "method": {"name": "r²SCAN+rVV10, with Bader's analysis of the density", "program": "our DFT code", "known_error": "In our tests on over 100 crystals, our DFT code's and VASP's mean charges of an element differed by 0.01 e in the median, and by about 0.3 e at most, in perchlorates, where our DFT code's match a calculation with all the electrons."}, "notes": ["A Bader charge is not an oxidation state: in a salt it's usually smaller, and in an alloy it also counts how the atoms share the space.", "Our own script averages the atoms' charges, and gives any maximum of the density on a bond between two like atoms of a non-metal or metalloid to those atoms.", "The remaining notes are on the crystal's structure and ground state.", "The gap of a halide in r²SCAN+rVV10 is typically 25 to 35% too narrow, by our tests."], "values": {"mean_charges_e": {"Cs": 0.86, "As": 1.14, "Br": -0.48, "Cl": -0.65}, "mean_basin_volumes_Å3": {"Cs": 36.6, "As": 15.5, "Br": 36.0, "Cl": 30.0}}, "structure": {"cell": {"a": 7.512, "c": 9.15}, "sites": [["Cs", "1a", 0, 0, 0], ["Cs", "2d", "1/3", "2/3", 0.3143], ["As", "2d", "1/3", "2/3", 0.8197], ["Br", "6i", 0.1728, 0.8272, 0.6708], ["Cl", "3e", 0.5, 0, 0]], "relaxed_in": "r²SCAN+rVV10", "starting_structure": "a calculated one, made by putting other elements into a structure from the Materials Project or the Crystallography Open Database and relaxing it with the learned potential PET-OMat"}, "ground_state": {"method": "r²SCAN+rVV10", "program": "our DFT code", "energy_above_hull_meV_per_atom": 2, "magnetic_order": "none"}, "run_times": {"this_property": ["Our DFT code, r²SCAN+rVV10 single point with Bader charges (14 atoms, 100 k-points): 49 s on 4 vCPUs (Intel Xeon)."]}}